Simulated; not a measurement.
{"formula": "ZrVCo", "space_group": "Amm2", "property": "electric field gradients and quadrupole couplings", "method": {"name": "r²SCAN", "program": "dft", "known_error": "In our tests on 74 crystals, none a known magnet or with a U, 83 quadrupole couplings lay typically 10% from the measured ones, but small ones can be far off, and in four salts with nearly degenerate d orbitals Fe's Mössbauer splittings were mostly 1.6 to 3 times too large."}, "notes": ["The gradients are for atoms at rest. Vzz is the tensor's principal value of largest size. A coupling is the size of eQVzz/h, for the isotope's tabulated quadrupole moment Q (Stone, IAEA, INDC(NDS)-0833, 2021). A site's number counts its element's sites in the structure's order.", "The remaining notes are on the crystal's structure and ground state.", "r²SCAN puts the magnetic metals Cr, Fe and Co too low in energy beside many of their compounds, so one that has been made can seem unstable, most of all where that element is among its competing phases."], "caution": "Some of these results are doubtful; see the notes after them.", "structure": {"cell": {"a": 8.005, "b": 5.104, "c": 8.799}, "sites": [["Zr", "4c", 0.1964, 0, 0], ["Zr", "4c", 0.3221, 0, 0.3307], ["V", "4c", 0.2636, 0, 0.6633], ["V", "4d", 0, 0.2461, 0.2571], ["Co", "2a", 0, 0, 0.5032], ["Co", "2b", 0.5, 0, 0.8369], ["Co", "4e", 0.5, 0.2459, 0.08]], "relaxed_in": "r²SCAN", "starting_structure": "a calculated one from the Materials Project"}, "values": {"sites": {"Zr1": {"Vzz_1e21_V_per_m2": -2.19, "asymmetry": 0.58, "isotope": "91Zr", "quadrupole_coupling_size_MHz": 9.34, "highest_NQR_line_MHz": 2.65}, "Zr2": {"Vzz_1e21_V_per_m2": 7.12, "asymmetry": 0.04, "isotope": "91Zr", "quadrupole_coupling_size_MHz": 30.3, "highest_NQR_line_MHz": 9.09}, "V1": {"Vzz_1e21_V_per_m2": -1.82, "asymmetry": 0.22, "Vzz_axis": "at 35° to its shortest bond (to Co)", "isotope": "51V", "quadrupole_coupling_size_MHz": 2.29, "highest_NQR_line_MHz": 0.489}, "V2": {"Vzz_1e21_V_per_m2": 0.99, "asymmetry": 0.28, "isotope": "51V", "quadrupole_coupling_size_MHz": 1.25, "highest_NQR_line_MHz": 0.265}, "Co1": {"Vzz_1e21_V_per_m2": 0.71, "asymmetry": 0.9, "isotope": "59Co", "quadrupole_coupling_size_MHz": 7.23, "highest_NQR_line_MHz": 1.42}, "Co2": {"Vzz_1e21_V_per_m2": 1.33, "asymmetry": 0.69, "isotope": "59Co", "quadrupole_coupling_size_MHz": 13.5, "highest_NQR_line_MHz": 2.74}, "Co3": {"Vzz_1e21_V_per_m2": -0.96, "asymmetry": 0.54, "isotope": "59Co", "quadrupole_coupling_size_MHz": 9.71, "highest_NQR_line_MHz": 2.02}}}, "ground_state": {"method": "r²SCAN", "program": "dft", "energy_above_hull_meV_per_atom": 61, "magnetic_order": "antiferromagnetic"}, "notes_on_the_results": {"notes": ["By Löwdin's projections, V1's d orbitals hold 3.99 electrons, and dxy + dx²−y² − (dxz + dyz)/2 − dz² is −0.02, with z along the axis of Vzz; V2's d orbitals hold 3.98 electrons, and dxy + dx²−y² − (dxz + dyz)/2 − dz² is −0.13, with z along the axis of Vzz. These counts move charge from anions to cations, so they compare only between sites with like neighbours, and to about 0.03 electron. A positive imbalance makes Vzz more positive, but uneven p orbitals, which aren't counted, often outweigh it.", "At Zr1, Zr2, Co1, Co2 and Co3, a coarser mesh of k-points may change the gradient by up to a quarter, or by 0.04 × 10²¹ V/m² where it is small.", "The gradients are those of the magnetic state, whose order, uneven filling of the orbitals or slight distortion can give a site a gradient or an asymmetry that the structure's symmetry forbids. Where it makes a site's atoms differ, the largest is given. Vzz runs from +0.95 to +0.99 at V2 and from −0.96 to −0.86 at Co3. An NQR line leaves out the hyperfine field of that order, which would split it.", "Where the asymmetry is near 1, Vzz's sign and axis say little.", "The remaining notes are on the crystal's structure and ground state.", "Learned potentials relaxed some other structures of this formula and put them higher, and DFT didn't calculate them, so one may still be lower.", "DFT often gives a metal weak moments that the real one lacks, so this one's may not be real.", "In its magnetic order, a distortion strains the crystal by up to 0.2%, which is averaged out in the structure that is given."]}, "run_times": {"this_property": ["r²SCAN single point with electric field gradients, 2 runs (24 atoms, spin-polarised): 20 min (240 k-points) and 44 min (540 k-points) on 16 vCPUs (AMD EPYC).", "r²SCAN single point (24 atoms, 240 k-points, spin-polarised): 16 min on 16 vCPUs (AMD EPYC).", "Together these used 22 vCPU-hours."]}}